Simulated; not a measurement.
{"formula": "YSbSe3", "space_group": "P2_1/m", "property": "large polarons", "method": {"name": "r²SCAN+rVV10, by Fröhlich's model and Feynman's solution of it, from the band masses, the Born charges and the vibrations at Γ, with the response to a field in r²SCAN", "program": "dft", "known_error": "In our tests on six simple semiconductors and halides, the electrons' coupling lay within 20% of the value that follows from measurements in five (listed by Devreese, arXiv:cond-mat/0004497) and was half of it in CuCl (whose measured phonon we took from memory), and holes, edges of d or f bands and compounds of Pb, Bi or Po weren't tested."}, "notes": ["Spin–orbit coupling is left out. Where an edge is made of the levels of Sb or Se, other than s levels, it can change that carrier's mass severalfold, and the other values change with the mass.", "Masses are in electron masses, at the polar phonons' energy from each band edge, and α is the Fröhlich coupling. The model leaves out short-range forces, which can trap a carrier whatever its α.", "Here k is in the reciprocal vectors of the cell that is given.", "The remaining notes are on the crystal's structure and ground state.", "Without spin–orbit coupling, a narrow gap in r²SCAN+rVV10 of a compound of Sb, Te, Hg or Tl can be too wide as well as too narrow."], "caution": "Some of these results are doubtful; see the notes after them.", "values": {"electron_frohlich_coupling": 1.18, "electron_polaron_binding_meV": 29, "electron_polaron_mass_m_e": 0.75, "hole_frohlich_coupling": 1.22, "hole_polaron_binding_meV": 30, "hole_polaron_mass_m_e": 0.8, "mean_longitudinal_polar_phonon_meV": 24}, "structure": {"cell": {"a": 7.237, "b": 4.044, "c": 9.69, "beta": 90.37}, "sites": [["Y", "2e", 0.0745, 0.25, 0.1839], ["Sb", "2e", 0.4128, 0.25, 0.7979], ["Se", "2e", 0.1, 0.25, 0.6569], ["Se", "2e", 0.4211, 0.25, 0.3424], ["Se", "2e", 0.7718, 0.25, 0.9921]], "relaxed_in": "r²SCAN+rVV10", "starting_structure": "a calculated one from the Alexandria database"}, "ground_state": {"method": "r²SCAN+rVV10", "program": "dft", "energy_above_hull_meV_per_atom": 30, "magnetic_order": "none"}, "notes_on_the_results": {"notes": ["ε∞ is 8.58 and ε₀ is 18.5, and 1/ε∞ − 1/ε₀, as a mean over directions, is 0.0585. The longitudinal polar modes that screen most lie between 15 and 28 meV.", "Electrons, at the zone-boundary point k = (0, 0, 0.5): the conductivity mass is 0.54, and α uses ⟨√m⟩² = 0.80. Summed over the polar modes, α is 1.18, and with a mean phonon of 24 meV the length √(ħ/2mω) is 14.0 Å. The polaron is bound by 28.9 meV, and its mass is 0.75. With the band's anisotropy, the coupling adds to the polaron's mass, to first order, as α = 1.75 would in a round band. By direction and band, the masses run from about 0.26 to 17 or more, so one mass stands for them only roughly.", "Holes, at a point near k = (0.5, 0.05, 0): the conductivity mass is 0.62, and α uses ⟨√m⟩² = 0.74. Summed over the polar modes, α is 1.22, and with a mean phonon of 24 meV the length √(ħ/2mω) is 14.6 Å. The polaron is bound by 29.9 meV, and its mass is 0.80. With the band's anisotropy, the coupling adds to the polaron's mass, to first order, as α = 1.36 would in a round band. By direction and band, the masses run from about 0.40 to 1.8 or more, so one mass stands for them only roughly.", "Each band within 0.12 eV of an edge is calculated out to 0.4 Å⁻¹ from it, and interpolated smoothly between the calculated directions. The conductivity mass is from the carriers' mean squared speed in those bands, by Boltzmann's weights. Their kT is set to two fifths of the phonons' energy, so that a parabolic band's current would be carried at that energy.", "For the coupling and the range of masses, a band is taken as a parabola in each direction, which understates α and the polaron's mass where it flattens further out. Where it doesn't reach the phonons' energy, the parabola is fitted where it comes nearest to that, and is rough. In the coupling, a split-off band counts by its Boltzmann factor at 300 K, or is left out if it's over 0.04 eV away and flat in some direction. A polaron's mass is the conductivity mass times the factor that Feynman's whole solution gives for the ellipsoid that best fits its band.", "With so narrow a calculated gap, ε∞ and a light band's mass can be far off, and the polarons' values with them."]}, "run_times": {"this_property": ["r²SCAN+rVV10 finite-difference Γ-point phonons with their ground state (10 atoms, 96 k-points): 2.3 min on 16 vCPUs (Intel Xeon).", "r²SCAN DFPT permittivity and Born charges with their ground state (10 atoms, 96 k-points, further k-points of its own for the field's response): 2.0 min on 4 vCPUs (Intel Xeon 6975P-C).", "r²SCAN+rVV10 single point with band energies, 2 runs (10 atoms, 36 k-points): 10 s (bands at 197 k-points) and 13 s (bands at 105 k-points) on 16 vCPUs (Intel Xeon).", "r²SCAN+rVV10 single point with band energies (10 atoms, 36 k-points, bands at 1 k-point): 9 s on 4 vCPUs (Intel Xeon).", "r²SCAN+rVV10 single point with band energies (10 atoms, 36 k-points, bands at 169 k-points): 38 s on 4 vCPUs (Intel Xeon).", "Together these used 55 vCPU-minutes."]}}